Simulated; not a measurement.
{"formula": "SrGeOSe2", "space_group": "P2_12_12_1", "property": "band gap under pressure", "method": {"name": "r²SCAN, from cells of slightly less and more volume with the shape and atoms relaxed, at 0 K", "program": "dft", "known_error": "In our tests of r²SCAN on nine mostly stiff crystals without moments, the gap's dE/d ln V was on average 1.0 eV from the measured one and its dE/dP 7 meV per GPa, though a soft crystal's error per GPa can be many times that."}, "notes": ["The remaining notes are on the crystal's structure and ground state.", "The gap in r²SCAN is typically 20 to 30% too narrow, by our tests."], "caution": "Some of these results are doubtful; see the notes after them.", "values": {"gap_slope_with_pressure_meV_per_GPa": -2.5, "gap_slope_with_log_volume_eV": 0.06, "least_direct_gap_slope_with_log_volume_eV": 0.06, "hydrostatic_bulk_modulus_GPa": 24.4}, "structure": {"cell": {"a": 4.695, "b": 8.38, "c": 12.666}, "sites": [["Sr", "4a", 0.0816, 0.0668, 0.146], ["Ge", "4a", 0.2325, 0.3393, 0.5671], ["O", "4a", 0.0209, 0.82, 0.0384], ["Se", "4a", 0.0777, 0.2502, 0.7297], ["Se", "4a", 0.079, 0.4132, 0.0324]], "relaxed_in": "r²SCAN", "starting_structure": "a calculated one from the Open Quantum Materials Database"}, "ground_state": {"method": "r²SCAN", "program": "dft", "energy_above_hull_meV_per_atom": 0, "band_gap_eV": 2.91, "magnetic_order": "none"}, "notes_on_the_results": {"notes": ["With 2% less and more volume (steps of 0.02 in ln V), and the shape and atoms relaxed, the pressure changes by +0.51 and −0.47 GPa, which is a bulk modulus of 24.4 GPa. Each 1% of volume changes a by 0.47%, b by 0.19% and c by 0.34%.", "The r²SCAN gap changes by −4 meV when squeezed and by −2 meV when stretched, so dE/d ln V is 0.06 eV and dE/dP is −2.5 meV per GPa. The two sides differ, so that slope is rough.", "The gap stays direct, so the least direct gap has nearly the same slope.", "A slope of under 1 eV in the volume is within the method's error, so even its sign is unsure."]}, "run_times": {"this_property": ["r²SCAN relaxation in a fixed cell, 6 runs (20 atoms, 96 k-points): from 46 s (3 steps) to 87 s (6 steps) on 16 vCPUs (AMD EPYC), summing to 6.4 min.", "r²SCAN single point with band energies, 3 runs (20 atoms, 24 k-points): from 14 s (bands at 24 k-points) to 21 s (bands at 27 k-points) on 16 vCPUs (AMD EPYC), summing to 54 s.", "Together these used 1.9 vCPU-hours."]}}